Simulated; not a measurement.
{"formula": "Mg2CrWO6", "space_group": "P1", "property": "electric field gradients and quadrupole couplings", "method": {"name": "r²SCAN+U (U = 1 eV on Cr and 3 eV on W)", "program": "dft", "known_error": "In our tests on 74 crystals, none a known magnet or with a U, 83 quadrupole couplings lay typically 10% from the measured ones, but small ones can be far off, and in four salts with nearly degenerate d orbitals Fe's Mössbauer splittings were mostly 1.6 to 3 times too large."}, "notes": ["The gradients are for atoms at rest. Vzz is the tensor's principal value of largest size. A coupling is the size of eQVzz/h, for the isotope's tabulated quadrupole moment Q (Stone, IAEA, INDC(NDS)-0833, 2021). A site's number counts its element's sites in the structure's order.", "Spin–orbit coupling is left out, which can move the gradients at and beside W. In our tests it moved some heavy elements' by next to nothing, and Bi's in Bi₂Se₃ by over half.", "We haven't compared a gradient at W with measurement, so the known error doesn't cover it.", "The gradients are those of the magnetic state, whose order, uneven filling of the orbitals or slight distortion can give a site a gradient or an asymmetry that the structure's symmetry forbids. Where it makes a site's atoms differ, the largest is given. An NQR line leaves out the hyperfine field of that order, which would split it.", "The remaining notes are on the crystal's structure and ground state.", "The gap in r²SCAN+U may be too narrow, but a U on Mo or W can also open a gap in a crystal that is really a metal.", "The magnetic orders were compared without spin–orbit coupling, which is strong on W, and can change which is lowest.", "r²SCAN+U can choose the wrong magnetic order, or give one to a crystal that really has none.", "With a U, an order of the d orbitals can distort a crystal far more than it really does."], "caution": "Some of these results are doubtful; see the notes after them.", "structure": {"cell": {"a": 5.072, "b": 5.123, "c": 5.424, "alpha": 62.14, "beta": 62.71, "gamma": 60.4}, "sites": [["Mg", "1a", 0, 0, 0], ["Mg", "1a", 0.4967, 0.5067, 0.5056], ["Cr", "1a", 0.7886, 0.8001, 0.623], ["W", "1a", 0.2874, 0.3006, 0.1241], ["O", "1a", 0.0689, 0.4156, 0.8451], ["O", "1a", 0.1731, 0.9177, 0.3384], ["O", "1a", 0.4036, 0.6849, 0.8377], ["O", "1a", 0.5516, 0.1864, 0.3415], ["O", "1a", 0.6727, 0.0846, 0.8344], ["O", "1a", 0.9048, 0.5843, 0.333]], "relaxed_in": "r²SCAN+U (U = 1 eV on Cr and 3 eV on W)", "starting_structure": "a calculated one from the Materials Project"}, "values": {"sites": {"Mg1": {"Vzz_1e21_V_per_m2": 1.11, "asymmetry": 0.3, "Vzz_axis": "at 58° to its shortest bond (to O)", "isotope": "25Mg", "quadrupole_coupling_size_MHz": 5.32, "highest_NQR_line_MHz": 1.57}, "Mg2": {"Vzz_1e21_V_per_m2": 0.99, "asymmetry": 0.53, "Vzz_axis": "at 72° to its shortest bond (to O)", "isotope": "25Mg", "quadrupole_coupling_size_MHz": 4.74, "highest_NQR_line_MHz": 1.36}, "Cr": {"Vzz_1e21_V_per_m2": 2.17, "asymmetry": 0.26, "isotope": "53Cr", "quadrupole_coupling_size_MHz": 7.86, "highest_NQR_line_MHz": 3.97}, "W": {"Vzz_1e21_V_per_m2": 18.3, "asymmetry": 0.42}, "O1": {"Vzz_1e21_V_per_m2": 4.42, "asymmetry": 0.43, "isotope": "17O", "quadrupole_coupling_size_MHz": 2.73, "highest_NQR_line_MHz": 0.794}, "O2": {"Vzz_1e21_V_per_m2": 4.43, "asymmetry": 0.83, "isotope": "17O", "quadrupole_coupling_size_MHz": 2.75, "highest_NQR_line_MHz": 0.746}, "O3": {"Vzz_1e21_V_per_m2": 5.46, "asymmetry": 0.13, "isotope": "17O", "quadrupole_coupling_size_MHz": 3.38, "highest_NQR_line_MHz": 1.01}, "O4": {"Vzz_1e21_V_per_m2": 2.68, "asymmetry": 0.76, "isotope": "17O", "quadrupole_coupling_size_MHz": 1.66, "highest_NQR_line_MHz": 0.456}, "O5": {"Vzz_1e21_V_per_m2": 5.55, "asymmetry": 0.55, "isotope": "17O", "quadrupole_coupling_size_MHz": 3.44, "highest_NQR_line_MHz": 0.98}, "O6": {"Vzz_1e21_V_per_m2": 5.15, "asymmetry": 0.45, "isotope": "17O", "quadrupole_coupling_size_MHz": 3.19, "highest_NQR_line_MHz": 0.922}}}, "ground_state": {"method": "r²SCAN+U", "program": "dft", "energy_above_hull_meV_per_atom": 82, "magnetic_order": "antiferromagnetic"}, "notes_on_the_results": {"notes": ["Where the asymmetry is near 1, Vzz's sign and axis say little.", "The remaining notes are on the crystal's structure and ground state.", "The crystal's relaxation began in space group R3 with 10 atoms in the primitive cell, and didn't keep that symmetry.", "Learned potentials relaxed some other structures of this formula and put them higher, and DFT didn't calculate them, so one may still be lower.", "The lowest calculated mixture of competing phases rests on the fitted energy of W, with which that metal's compounds are usually off by 0.1 eV for each of its atoms, and seldom by over 0.3. Alloys and other metal-rich compounds of W are left out in r²SCAN+U, and one of them might lower the mixture.", "The electrons with a U may settle in several states, and this is the lowest that a search found in this cell."]}, "run_times": {"this_property": ["r²SCAN+U single point with electric field gradients (20 atoms, 192 k-points, spin-polarised): 54 s on 16 vCPUs (AMD EPYC)."]}}